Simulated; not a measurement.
{"film": "amorphous In–Ga–Zn oxide (In:Ga:Zn = 4:1:1)", "defect": "an oxygen vacancy", "method": "Plane-wave PAW DFT in VASP 6.6.1, with the potentials In_d, Ga_d_GW, Zn, O and H, at 450 eV, in a periodic amorphous cell of about 72 metal atoms, made self-consistent at the one k-point (¼, ¼, ¼). Each run begins with a rough one in PBEsol, which in a charged cell gives a BRMIX warning, as it starts from neutral atoms. Every run is a single point at a structure that r²SCAN relaxed in our DFT code, in a cell that a learned potential had quenched. A defect's structure is a minimum from a search about one site. It needn't be the lowest there, nor its charge the stable one. The cell has one defect for about 100 O, and a uniform background cancels any charge. Its O are matched to the perfect film's by the least movement, which also names any vacant site, and a distance from the defect is from the nearest of that site and its H. r²SCAN and LAK are meta-GGAs, and HSE06 is a screened hybrid. A quadrupole coupling, as NMR sees it, is C_Q = eQV_zz/h, where V_zz is the largest principal value in size of the electric field gradient at the nucleus, with the atoms at rest and no spin. η is that tensor's asymmetry, from 0 to 1, and near 1 the sign of C_Q means little. Q is 2.85783 for ²H, −25.58 for ¹⁷O, 772 for ¹¹⁵In, 107 for ⁷¹Ga and 122 for ⁶⁷Zn, in mb (Pyykkö, Mol. Phys. 116, 1328, 2018), the last good to 8%. The cores are frozen, so their polarisation is left out. The atoms described are any H, any hydroxyl's O, the nearest metal to any H on metal and, where electrons are trapped, the nearby metal or pair of metals whose spheres gain most s electrons in r²SCAN. Beside an H, those must also match the metals that hold the electrons in our DFT code. If that leaves no O or no metal, the most changed one is added, which is that within 4 Å whose 1s level the defect moves most, up or down. In, Ga and Zn count as bonded to O within 2.65, 2.35 and 2.5 Å, and to H within 2.45, 2.2 and 2.25, and H to O within 1.3.", "film's_making": "The film is modelled by 7 cubic, periodic and stoichiometric cells of 174 atoms, with no surface and no hydrogen of their own. A learned potential cooled each from a melt, at 10 K/ps from 1,900 to 700 K, at no pressure. 1 more of this film's cells was dropped for beginning to crystallise. r²SCAN relaxed the cells to zero pressure, though a cube keeps a shear stress of about 1 GPa, and aged them: it put a vacancy (neutral, and +2) or a proton at each O, or a hydride beside each metal atom, relaxed, undid that and relaxed again, and kept any form that was over 0.04 eV lower with no O–O or metal–metal bond. A wider search can still find lower ones. A sputtered or ALD film isn't made so, and its structure may differ.", "known_errors": "Against PySCF's r²SCAN with all electrons in 11 small molecules, the gradients at In, Ga and Zn were on average 10 to 12% too small with the usual potentials, and 2 to 4% with semicore ones, which free the next s and p shells. With either they were about 4% too small at O, and 3% too large at H. In four cells of amorphous InGaZnO₄, semicore potentials raised In's by 10%, Ga's by 9% and Zn's by 4%. No value here is corrected for that. In five defects' cells with the usual potentials, a cutoff of 600 eV or four k-points moved an element's in r²SCAN by under 1% on average. No larger cell was tried, and no second code has repeated a film.", "lab_check": "Against seven measured couplings of Zn, Ga and O in crystalline oxides and hydroxides, r²SCAN's median miss was 20%, which misses our bar of 15%, LAK's 20% and HSE06's 18%. r²SCAN's were 20 to 26% too small at three Ga, 43% at the one Zn, and up to 17% too large at three O. With semicore potentials, which we tried afterwards, its median miss was 18%. We found none at In or H, or in a film.", "series": "Quadrupole couplings: oxygen vacancies in amorphous In–Ga–Zn oxide (In:Ga:Zn = 4:1:1)", "cell": {"name": "cell 6, site 143", "atoms_with_no_defect": "In48 Ga12 Zn12 O102", "side_Å": 13.17, "film's_density_g/cm³": 6.37}, "charge": "+2", "metals_about_the_vacant_site_in_the_perfect_film": "In3Zn2", "atoms_within_4_Å_of_the_defect_or_described_below,_by_their_numbers_in_this_cell,_xyz_in_Å": "the vacant site: 0.00 0.00 0.00; In 44: 0.40 1.94 1.15; Zn 65: 2.17 -0.16 -1.15; Zn 69: -0.63 -2.13 -1.17; In 30: 1.07 -1.60 1.61; In 1: -1.77 1.04 -1.52; O 147: 1.86 1.72 -0.41; O 78: 1.27 0.38 2.22; O 77: 0.88 -1.38 -2.14; O 132: -0.85 2.64 -0.45; O 143: -1.94 -0.95 -1.99; O 72: -0.15 -2.89 0.52; O 107: 2.71 -1.52 0.19; O 155: -0.05 1.25 -2.94; O 161: -0.88 -1.32 2.89; O 90: -1.18 1.95 2.55; O 94: -3.23 1.37 -0.05; In 11: 0.83 2.90 -1.90; In 33: -0.49 -0.74 -3.73; Ga 59: -2.89 1.94 1.77", "about_this_form": ["The film doesn't go back once this defect is undone, so its changes include a lasting rearrangement."], "nuclei": [{"nucleus": "¹⁷O of atom 147", "is": "the most changed O within 4 Å", "neighbours_(and_how_many_O_each_metal_has)": "Zn at 2.05 Å (4 O), In at 2.15 Å (5 O), In at 2.16 Å (6 O), In at 2.41 Å (6 O)", "from_the_defect_Å": 2.56, "in_the_perfect_film": "In at 2.15 Å (6 O), In at 2.18 Å (6 O), Zn at 2.20 Å (5 O), In at 2.24 Å (6 O)", "moved_from_there_Å": 0.32, "in_the_perfect_film_in_r²SCAN": {"C_Q_MHz": -0.93, "η": 0.43}, "C_Q_MHz": {"r²SCAN": 2.25, "LAK": 2.15, "HSE06": 2.28}, "η": {"r²SCAN": 0.93, "LAK": 0.98, "HSE06": 0.9}}, {"nucleus": "⁶⁷Zn of atom 65", "is": "the most changed metal within 4 Å", "neighbours": "O at 1.98, 1.98, 2.03 and 2.05 Å; nearest metal Zn at 3.04 Å", "from_the_defect_Å": 2.46, "in_the_perfect_film": "O at 2.00, 2.04, 2.10, 2.18 and 2.20 Å; nearest metal In at 3.09 Å", "moved_from_there_Å": 0.31, "in_the_perfect_film_in_r²SCAN": {"C_Q_MHz": -12.0, "η": 0.65}, "C_Q_MHz": {"r²SCAN": 17.2, "LAK": 17.6, "HSE06": 17.4}, "η": {"r²SCAN": 0.65, "LAK": 0.63, "HSE06": 0.66}}], "other_atoms_within_4_Å": {"columns": "the atom (and its neighbours), its distance from the defect in Å, C_Q in MHz in the perfect film in r²SCAN, the same here in r²SCAN, LAK and HSE06, and η here in r²SCAN", "rows": ["In 44 (5 O, was 6 O) 2.29 104 187 185 197 0.08", "Zn 69 (4 O, was 5 O) 2.51 -15.5 19.1 19.5 19.6 0.69", "In 30 (5 O, was 6 O) 2.51 141 185 183 194 0.75", "In 1 (5 O, was 6 O) 2.55 -124 213 213 226 0.85", "O 78 (In4) 2.59 2.24 3.73 3.58 3.85 0.23", "O 77 (InZn3) 2.69 2.49 2.87 2.70 2.94 0.21", "O 132 (In4, was In5) 2.81 1.23 1.76 1.71 1.81 0.24", "O 143 (In3Zn) 2.94 -2.24 -2.39 -2.21 -2.57 0.20", "O 72 (In2Zn2) 2.94 -1.02 -1.63 -1.41 -1.87 0.66", "O 107 (In3Zn) 3.12 -1.54 1.96 1.82 2.07 0.78", "O 155 (In5) 3.20 2.33 2.62 2.46 2.73 0.32", "O 161 (In4) 3.30 2.22 -2.15 -2.01 -2.26 0.87", "O 90 (In2Ga, was In3Ga) 3.41 -3.16 -3.17 -3.07 -3.27 0.73", "O 94 (In3Ga) 3.50 1.81 -1.94 -1.80 -2.00 0.35", "In 11 (6 O) 3.56 74 90 90 93 0.52", "In 33 (6 O) 3.83 -141 153 151 160 0.94", "Ga 59 (4 O) 3.90 -19.3 21.0 21.0 21.7 0.89"]}, "run_times": ["r²SCAN ground state, with core levels and field gradients, in VASP, 2 runs (173 to 174 atoms): 624 to 996 s each on 16 vCPUs (AMD EPYC, Intel Xeon).", "LAK ground state, with core levels and field gradients, in VASP (173 atoms): 701 s on 16 vCPUs (Intel Xeon).", "HSE06 ground state, with core levels and field gradients, in VASP (173 atoms): 3,189 s on 16 vCPUs (AMD EPYC)."]}